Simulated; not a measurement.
{"formula": "NaPb2LaBr8", "space_group": "P2/m", "property": "refractive index and optical absorption", "method": {"name": "r²SCAN with spin–orbit coupling, by independent particles, with the shift that would give HSE06's gap without the coupling, and without excitons, local fields or phonons", "program": "dft", "known_error": "In our tests it missed 15 measured gaps of compounds of Tl, Pb or Bi by 0.4 eV on average, mostly too low, and eight refractive indices were 4% too high."}, "notes": ["Each transition is smeared by 0.1 eV, which limits how well an onset is placed.", "r²SCAN misplaces the f levels of La, so the transitions from or to them are unreliable.", "In our tests on five halides of Tl or Pb, HSE06's gap with the coupling was 0.4 to 1.0 eV narrower than the measured one.", "The remaining notes are on the crystal's structure and ground state.", "Without spin–orbit coupling, the gap in r²SCAN+rVV10 of a halide of Tl or Pb is typically about 10% too narrow.", "With spin–orbit coupling a gap in r²SCAN+rVV10 is usually too narrow, so it needn't be nearer the real one than the gap without."], "structure": {"cell": {"a": 6.716, "b": 8.85, "c": 7.096, "beta": 90.36}, "sites": [["Na", "1a", 0, 0, 0], ["Pb", "2l", 0.5, 0.238, 0.5], ["La", "1b", 0, 0.5, 0], ["Br", "2m", 0.2456, 0, 0.6551], ["Br", "2n", 0.238, 0.5, 0.6523], ["Br", "4o", 0.2475, 0.2511, 0.1451]], "relaxed_in": "r²SCAN+rVV10", "starting_structure": "a calculated one from the Alexandria database"}, "values": {"refractive_index_at_long_wavelengths": 2.03, "electronic_permittivity": 4.13, "refractive_index_at_589_nm": 2.13, "refractive_index_at_589_nm_by_polarisation": {"at 38° from c": 2.11, "at 38° from a": 2.14, "along b": 2.15}, "birefringence_at_long_wavelengths": 0.037, "birefringence_at_589_nm": 0.041, "abbe_number": 13, "onset_of_direct_absorption_at_1_per_μm_eV": 3.6, "onset_above_band_gap_eV": 0.28, "onset_of_direct_absorption_at_10_per_μm_eV": 3.75, "direct_absorption_at_589_nm_per_μm": 0, "efficiency_of_an_ideal_solar_cell_0.5_μm_thick_by_direct_absorption_percent": 0.9}, "ground_state": {"method": "r²SCAN+rVV10", "program": "dft", "energy_above_hull_meV_per_atom": 65, "magnetic_order": "none"}, "notes_on_the_results": {"notes": ["Every transition is moved up by 0.43 eV, which without the coupling would make the least direct gap 4.04 eV, as in HSE06. The coupling narrows r²SCAN's least direct gap by 0.71 eV, to 2.90 eV, which the shift makes 3.32 eV. The band gap is taken as 3.32 eV too, since the change in r²SCAN's would leave the one in HSE06 at 3.34 eV, above that direct gap.", "The polarisations' onsets lie close together: their spread, from where one reaches 1 per μm to where all do, is 0.07 eV.", "Up to 10 eV, the mean ε₂, smoothed by 0.1 eV, has peaks of 3.5 at 4.1 eV, 5.1 at 5.0 eV and 5.4 at 6.2 eV.", "Without the coupling, by the same functional and shift, absorption would reach 1 per μm at 4.08 eV, which is 0.06 eV above its band gap of 4.02 eV; the spread between polarisations would be 0.21 eV; the index at 589 nm would be 2.08; the Abbe number would be 17.3; a film's efficiency would be 0.0%."]}, "run_times": {"this_property": ["r²SCAN single point, 2 runs (12 atoms): 11 s (24 k-points) and 29 s (96 k-points) on 4 vCPUs (Intel Xeon).", "r²SCAN single point with band energies, 2 runs (12 atoms, 24 k-points): 6 s (bands at 38 k-points) and 11 s (bands at 71 k-points) on 16 vCPUs (Intel Xeon).", "r²SCAN single point with band energies (12 atoms, 24 k-points, bands at 27 k-points): 18 s on 4 vCPUs (Intel Xeon).", "HSE06 single point with band energies (12 atoms, 16 k-points, bands at 7 k-points): 15 s on 16 vCPUs (Intel Xeon).", "r²SCAN+SOC single point with band energies (12 atoms, 24 k-points, with a search for the band edges over many further k-points): 18 s on 16 vCPUs (Intel Xeon).", "r²SCAN+SOC single point with independent-particle optics (12 atoms, 72 k-points, 576-point k-mesh for the optics, 272 bands): 9.7 min on 16 vCPUs (Intel Xeon).", "r²SCAN single point with independent-particle optics (12 atoms, 72 k-points, 576-point k-mesh for the optics, 136 bands): 62 s on 16 vCPUs (Intel Xeon).", "r²SCAN single point with independent-particle optics (12 atoms, 48 k-points, 24-point k-mesh for the optics, 136 bands, k·p interpolation between the k-points): 1.8 min on 4 vCPUs (Intel Xeon).", "Together these used 3.3 vCPU-hours."]}}